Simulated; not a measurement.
{"formula": "Cs3CeAc3Te8", "space_group": "R-3m", "property": "orbital make-up of the electronic states", "method": {"name": "r²SCAN+rVV10, with Löwdin's projections of the states", "program": "our DFT code", "known_error": "In our tests on 61 crystals, our DFT code and VASP agreed within 0.05 eV on a centre and 1 point on a share nine times in ten, but another choice of orbitals often changes a share by 10 to 60% of itself, and typically moves a centre by 0.1 eV, or by 0.3 for an early metal's d and 0.7 for a metal's p."}, "notes": ["Our DFT code projects the states on free atoms' orbitals, made orthogonal by Löwdin's method, and our own script averages over energy, so counts and shares are approximate.", "A shell's centre is the mean energy of the middle 80% of its filled states, over all its element's atoms, and its marks are the means around their 10% and 90% points. Its count includes its share of the bonds, so a formally empty shell has one too.", "Energies are from the valence-band top, and states are counted down to −12 eV, or −17 for Cs 5p, Ce 5d, Ac 6d, Te 5s and Te 5p. A shell may have gaps between its marks, so its centre is a mean and needn't be a level. Weight in a distant band can pull a mark far out, and the centre too.", "The shares of the highest filled and the lowest empty state are means over any states that are degenerate with them. Those within 0.3 eV can differ, since a flatter band nearby can outweigh that state.", "The rest of the states lies in shells that aren't named, such as most elements' outer s, or in no orbital, as between the atoms. Most metals' empty p shells aren't projected on, so their neighbours' counts and shares take in part of that weight.", "The empty d shell of Cs isn't projected on, so the other atoms' shares take in part of that weight.", "The d shells of Ce and Ac are wide enough to take in part of the neighbours' states, so their weight in the filled states can be too high.", "The f shell of Ac is empty in the free atom, so its count is mixed in from other states, and its weight in the filled states depends much on the projection.", "These states are calculated without spin–orbit coupling, which would split Ce 4f, Cs 5p and Te 5p.", "The remaining notes are on the crystal's structure and ground state.", "r²SCAN leaves the 4f electron of trivalent Ce at the Fermi level, which can make an insulator a metal. A partly filled 4f shell has several states in r²SCAN, and a calculation can end in one that is up to 0.1 eV per atom above the lowest.", "Without spin–orbit coupling, a narrow gap in r²SCAN+rVV10 of a compound of Sb, Te, Hg or Tl can be too wide as well as too narrow.", "With spin–orbit coupling a gap in r²SCAN+rVV10 is usually too narrow, so it needn't be nearer the real one than the gap without."], "caution": "The crystal's structure or ground state is in some doubt; see the notes after the results.", "values": {"filled_shells": {"Cs 5p": {"electrons_per_atom": 6.0, "centre_eV": -8.0, "lower_mark_eV": -8.3, "upper_mark_eV": -7.9}, "Ce 5d": {"electrons_per_atom": 2.1, "centre_eV": null, "lower_mark_eV": null, "upper_mark_eV": -0.9}, "Ce 4f": {"electrons_per_atom": 1.1, "centre_eV": -0.35, "lower_mark_eV": -0.9, "upper_mark_eV": -0.1}, "Ac 6d": {"electrons_per_atom": 1.8, "centre_eV": null, "lower_mark_eV": null, "upper_mark_eV": -0.7}, "Ac 5f": {"electrons_per_atom": 0.4, "centre_eV": -1.76, "lower_mark_eV": -9.3, "upper_mark_eV": -0.2}, "Te 5s": {"electrons_per_atom": 1.7, "centre_eV": -9.49, "lower_mark_eV": -9.8, "upper_mark_eV": -8.9}, "Te 5p": {"electrons_per_atom": 4.7, "centre_eV": -1.0, "lower_mark_eV": -1.9, "upper_mark_eV": -0.3}}, "shares_within_0.3_eV_of_the_valence_band_top_percent": {"Te 5p": 82, "Ce 4f": 9, "Ac 5f": 4, "Ac 6d": 2, "the rest": 3}, "shares_within_0.3_eV_of_the_conduction_band_bottom_percent": {"Ce 4f": 94, "Te 5p": 3, "Ac 6d": 1, "the rest": 1}, "shares_of_the_highest_filled_state_percent": {"Te 5p": 77, "Ce 4f": 15, "Ac 5f": 7, "the rest": 1}, "shares_of_the_lowest_empty_state_percent": {"Ce 4f": 100}}, "structure": {"cell": {"a": 9.546, "c": 26.988}, "sites": [["Cs", "9d", 0.5, 0, 0.5], ["Ce", "3a", 0, 0, 0], ["Ac", "9e", 0.5, 0, 0], ["Te", "6c", 0, 0, 0.2647], ["Te", "18h", 0.1567, 0.8433, 0.0646]], "relaxed_in": "r²SCAN+rVV10", "starting_structure": "a calculated one from the Alexandria database"}, "ground_state": {"method": "r²SCAN+rVV10", "program": "our DFT code", "energy_above_hull_meV_per_atom": 73, "magnetic_order": "none"}, "notes_on_the_results": {"notes": ["Part of Ce 5d lies far down, among the s bands, which pull its lower mark down to −8.2 eV, and can pull its centre too, which comes out at −1.90 eV, so neither is given as a value.", "Part of Ac 6d lies far down, among the s bands, which pull its lower mark down to −9.5 eV, and can pull its centre too, which comes out at −2.20 eV, so neither is given as a value.", "The highest energy at which Cs 5p holds most of the states is −7.71 eV, and the next band begins 5.25 eV above that.", "The remaining notes are on the crystal's structure and ground state.", "Its Ce comes out tetravalent, with no moment, which is doubtful in a compound without N, O, F or Cl: in our tests Ce was trivalent in all 30 such compounds that had a gap and a measured structure, though most of their formulas ask for that. So the real crystal, if it exists, may have moments on Ce, and then a narrower gap or none, whatever the method's usual error."]}, "run_times": {"this_property": ["Our DFT code, r²SCAN+rVV10 single point with density of states (15 atoms, 4×4×4 k-mesh, 7×7×7 k-mesh for the density of states): 1.8 min on 16 vCPUs (Intel Xeon)."]}}